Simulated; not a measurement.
{"formula": "Y4TiO4Se4", "space_group": "C2/m", "property": "band gap under pressure", "method": {"name": "r²SCAN, from cells of slightly less and more volume with the shape and atoms relaxed, at 0 K", "program": "dft", "known_error": "In our tests of r²SCAN on nine mostly stiff crystals without moments, the gap's dE/d ln V was on average 1.0 eV from the measured one and its dE/dP 7 meV per GPa, though a soft crystal's error per GPa can be many times that."}, "caution": "Some of these results are doubtful; see the notes after them.", "structure": {"cell": {"a": 15.686, "b": 3.719, "c": 9.623, "beta": 117.78}, "sites": [["Y", "4i", 0.2227, 0, 0.3284], ["Y", "4i", 0.4745, 0, 0.6688], ["Ti", "2a", 0, 0, 0], ["O", "4i", 0.0519, 0, 0.2223], ["O", "4i", 0.3173, 0, 0.59], ["Se", "4i", 0.1162, 0, 0.6332], ["Se", "4i", 0.3774, 0, 0.9837]], "relaxed_in": "r²SCAN", "starting_structure": "a guess, made by putting other elements into another crystal's structure, and relaxing or resizing it with learned potentials"}, "values": {"gap_slope_with_pressure_meV_per_GPa": 8.9, "gap_slope_with_log_volume_eV": -0.71, "least_direct_gap_slope_with_log_volume_eV": null, "hydrostatic_bulk_modulus_GPa": 80.0}, "ground_state": {"method": "r²SCAN", "program": "dft", "energy_above_hull_meV_per_atom": 0, "band_gap_eV": 0.64, "magnetic_order": "none"}, "notes_on_the_results": {"notes": ["With 2% less and more volume (steps of 0.02 in ln V), and the shape and atoms relaxed, the pressure changes by +1.68 and −1.52 GPa, which is a bulk modulus of 80.0 GPa. Each 1% of volume changes a by 0.43%, b by 0.25% and c by 0.39%, and the angles too.", "The r²SCAN gap changes by +14 meV when squeezed and by −15 meV when stretched, so dE/d ln V is −0.71 eV and dE/dP is 8.9 meV per GPa.", "The least direct gap changes by +13 meV when squeezed and by −24 meV when stretched. Those make no single slope. The squeezed side alone gives a dE/d ln V of −0.65 eV and the stretched side −1.21, and neither counts as a result.", "A slope of under 1 eV in the volume is within the method's error, so even its sign is unsure.", "The remaining notes are on the crystal's structure and ground state.", "At its size, the gap in r²SCAN is typically 20 to 40% too narrow, by our tests, and can be under half the real one."]}, "run_times": {"this_property": ["r²SCAN relaxation in a fixed cell, 7 runs (13 atoms, 160 k-points): from 15 s (3 steps) to 33 s (5 steps) on 16 vCPUs (AMD EPYC), summing to 2.8 min.", "r²SCAN single point with band energies, 3 runs (13 atoms, 108 k-points, bands at 60 k-points): 10 to 11 s each on 16 vCPUs (AMD EPYC), summing to 31 s.", "Together these used 53 vCPU-minutes."]}}